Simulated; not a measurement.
{"film": "amorphous In–Ga–Zn oxide (In:Ga:Zn = 10:1:1)", "defect": "one added H", "series": "Added H atoms in amorphous In–Ga–Zn oxide (In:Ga:Zn = 10:1:1), from site to site", "method": "Plane-wave PAW DFT in our DFT code, at the one k-point (¼, ¼, ¼) and at the film's own fixed lattice. r²SCAN found the structures, with the middle of a smooth cutoff at 330 eV in the searches and then at 540 eV. HSE06, DD-PBE0 and HISS are single points at those structures, at 510 eV. DD-PBE0 has 1/ε∞ = 0.25 of exact exchange, by the film's calculated ε∞, and HISS is a double range-separated hybrid. An even number of electrons was relaxed without spin, and then tested for a lower magnetic state in r²SCAN, but in the hybrids only at saddles with a narrow gap. \"HSE06, relaxed\" is no single point, but has each structure converged again in HSE06. At each charge DFT relaxed starting structures about the site, and for a full shell that stayed there a learned potential proposed more. The lowest form at the site was taken, which needn't be the lowest in the cell. Where hops were searched, it then settled, step by step, into any lower minimum that it reaches with its electrons kept, either over less than 0.2 eV or, if that minimum is no hop away, by a way no higher than its lowest hop. Values are for the settled form unless they say otherwise. H was searched throughout one sphere, of radius 3.5 Å about an O, so its forms lie at different places. At +1 it's a hydroxyl. At −1 it was searched as H⁻ on metal, and separately as a hydroxyl beside two electrons that metals trap within 4.2 Å of the H, and a level takes the lower of those in each method unless it says otherwise. That second search mostly began by drawing two metals together as the O between them made way. It had no learned potential, hops or settling, so how fast its form arises is unknown, and charge 0 wasn't started from it. A hop moves an O or H by over 1.5 Å to another site, or changes what an H is bonded to. It keeps any trapped electrons at every minimum and saddle on its way, and in r²SCAN has a barrier back of at least 0.15 eV. Its barrier is r²SCAN's highest saddle over the start, with no zero-point energy or correction for images. Where it has several, those within 0.1 eV of that one were tested too, and some lower ones, as where its prefactor is large. Its rate adds the waiting time over any of them that lengthens the wait by a quarter or more in some method. An untested one may still be the slowest. A rate is along that one way, and counts no time in any minimum but the start. A hop's end may fall further. A single hop may be undone, so these aren't the activation energies of diffusion. Climbing-image nudged elastic bands (NEBs) ran towards the likeliest neighbouring minima. A saddle was sought at each hump, and any that converged was relaxed down both sides, until saddles, or NEBs with no hump, joined the two ends, or a few rounds had run. The lowest hops found are given, with each sort of end in turn. Rates are from harmonic transition-state theory with quantum modes and no thermal expansion, times Skodje and Truhlar's tunnelling factor for a parabolic barrier. A prefactor is one saddle's rate divided by exp(−barrier/kT), so it includes the zero-point energy, which the barrier leaves out. Every method's rate has r²SCAN's prefactor, in which any other mode within 15 cm⁻¹ of zero counts as 15. The modes are the whole cell's, at the lower cutoff. Structures and charges are r²SCAN's. In, Ga and Zn count as bonded to O within 2.65, 2.35 and 2.5 Å, and to H within 2.45, 2.2 and 2.25. A bond to O is broken or made if it passes that by 0.15 Å on both sides. Coordinates are in Å from the O, the vacant site, the H or the middle of two H.", "film's_making": "The film is modelled by 7 cubic, periodic and stoichiometric cells of 177 atoms, with no surface and no hydrogen of their own. A learned potential cooled each from a melt, at 30 K/ps from 1,900 to 700 K, at no pressure. Most compositions were cooled more slowly, but those like this one then tend to crystallise. 1 more of this film's cells was dropped for beginning to crystallise. r²SCAN relaxed the cells to zero pressure, though a cube keeps a shear stress of about 1 GPa, and aged them: it put a vacancy (neutral, and +2) or a proton at each O, or a hydride beside each metal atom, relaxed, undid that and relaxed again, and kept any form that was over 0.04 eV lower with no O–O or metal–metal bond. A wider search can still find lower ones. A sputtered or ALD film isn't made so, and its structure may differ.", "known_errors": "At 34 sites r²SCAN's search was repeated with twice the effort and another seed. Of their 50 lowest barriers, 37 stayed within 0.05 eV. The rest moved by a median of 24%, and three several-fold, mostly as the defect began in another form. At the full cutoff and with opposite finite differences, 12 hops' r²SCAN prefactors moved by 0.08 of a decade (root mean square; 20%), but the harmonic approximation itself wasn't tested. Converged again in cells eight times as large, in r²SCAN at the lower cutoff, 61 barriers moved by 0.10 eV (root mean square; 12% of their mean), and most where the defect rearranges the film widely. Nine more had saddles whose filled level lay over r²SCAN's conduction edge or within 0.3 eV of it, and at least four of those ionised. Even with their electrons kept at the defect, the nine fell by 25% on average (17% in HSE06 at those structures), and two by over 75%. At the same structures, 31 r²SCAN barriers differed in VASP by 0.05 eV (root mean square; 6%). Against the RPA at the same structures, 36 barriers of defects with H were on average 12% lower in r²SCAN, and 7 to 8% in HSE06 and DD-PBE0, while HISS's scattered by 12%. For 24 of bare vacancies, the root mean square difference was 5% in HSE06 and DD-PBE0, 10% in r²SCAN and 14% in HISS. ", "lab_check": "We found no measurement of single hops in a film, or of H⁻'s, so only H⁺'s long-range diffusion was tested. For H⁺ in crystalline In₂O₃, HSE06's diffusivity at 450 °C was 6 times the measured one, within our bar of 30 times, but its activation energy was 44% (0.21 eV) too high, which misses our bar of 25%. In amorphous InGaZnO₄, HSE06's diffusivity (a geometric mean of eight cells) was off from four measured ones by a factor of 12 (from the logarithms' root mean square), within the bar of 30, being about 12 times too low at 100 °C and 19 times too high at 400. Its activation energy was 54% (0.44 eV) over the slope through those four, which misses the bar of 25%, and the other methods' were 46 to 68% over. The search was widened after the first comparison, in which HSE06 had a factor of 14 and 61%. The four are from one study, by way of a later paper's figure, of films rich in H whose ratio we took to be 1:1:1, and don't lie on one line: deuterium's slope up to 200 °C is 0.89 eV, and H's from 300 °C is 1.29. In crystalline ZnO, where we set no bar as measured slopes disagree, HSE06's diffusivity at 300 °C was about 85 times two measured ones, which traps may lower. Models of films' anneals and transistors' drift that were built on like calculations have missed their tests against measurements.", "cell": {"atoms": "In60 Ga6 Zn6 O105", "side_Å": 13.24, "film's_density_g/cm³": 6.57}, "site": "cell 3, site 150, an O that was chosen at random, apart from its cell's others, but its defect then led to a lower form of the cell, in which it needn't be a typical one", "charges": [{"charge": "+1", "start": {"hydrogen_is": "a hydroxyl", "hydrogen": [{"nearest_O_Å": 0.985, "next_O_Å": 1.75, "between_those_O_Å": 2.63, "nearest_O's_metals": "In at 2.16 Å (6 O), In at 2.16 Å (6 O), Zn at 2.39 Å (5 O)", "Bader_charge_e": 0.6}]}, "search": "19 relaxations at neighbouring places, 50 NEBs and 61 saddles", "hops": [{"hop": "the proton moves to another O", "saddles_on_the_way": 3, "H_moves_Å": [2.73], "film's_change": {"furthest_move": "O by 0.71 Å", "move_over_0.5_Å": "2 O", "bonds_broken": "2 In–O", "bonds_made": "1 In–O"}, "saddle": {"its_unstable_mode_moves_most": "H", "hydrogen": [{"nearest_O_Å": 1.184, "next_O_Å": 1.28, "between_those_O_Å": 2.4, "nearest_O's_metals": "In at 2.09 Å (5 O), In at 2.12 Å (6 O), Zn at 2.14 Å (5 O)", "Bader_charge_e": 0.61}], "atoms_within_3.5_Å_of_the_moving_H_xyz": "H 0.00 0.00 0.00; O 1.10 0.18 -0.40; O -1.13 0.36 0.49; In 0.24 2.11 -0.49; In 1.90 -1.42 0.67; Ga -2.73 -0.41 -0.04; O 0.37 -2.14 1.86; O 0.50 -2.70 -0.88; O -0.17 -0.44 -2.88; Zn 1.73 -0.04 -2.43; O -2.13 -2.09 -0.74; O 0.16 1.16 2.92; Zn -0.74 -3.10 0.57; In -1.80 1.85 2.10; O -0.93 2.51 -2.22; O -1.07 3.24 0.72; O 1.60 2.91 1.09", "imaginary_wavenumber_cm⁻¹": 928}, "end": {"hydrogen_is": "a hydroxyl", "hydrogen": [{"nearest_O_Å": 1.011, "next_O_Å": 1.6, "between_those_O_Å": 2.6, "nearest_O's_metals": "Ga at 1.90 Å (5 O), In at 2.33 Å (6 O), In at 2.35 Å (6 O)", "Bader_charge_e": 0.62}]}, "end_over_the_start_eV": {"r²SCAN": 0.16, "HSE06": 0.2, "DD-PBE0": 0.2, "HISS": 0.27, "HSE06, relaxed": 0.2}, "barrier_eV": {"r²SCAN": 0.66, "HSE06": 0.75, "DD-PBE0": 0.75, "HISS": 0.89, "HSE06, relaxed": 0.75}, "barrier's_range_across_methods": {"eV": 0.23, "percent_of_their_mean": 30}, "zero-point_change_eV": -0.16, "other_saddles_that_slow_it": [{"over_r²SCAN's_highest_eV": {"r²SCAN": -0.33, "HSE06": -0.37, "DD-PBE0": -0.37, "HISS": -0.42}, "imaginary_wavenumber_cm⁻¹": 144, "zero-point_change_eV": -0.09, "prefactor_THz": {"100 °C": 32.0, "250 °C": 16.0, "400 °C": 11.0}}], "rates": {"100 °C": {"prefactor_THz": 6600.0, "log10_of_the_rate_per_second": {"r²SCAN": 6.9, "HSE06": 5.8, "DD-PBE0": 5.7, "HISS": 3.8, "HSE06, relaxed": 5.7}, "range_in_decades": 3.1, "H's_rate_over_D's": 4.7}, "250 °C": {"prefactor_THz": 1700.0, "log10_of_the_rate_per_second": {"r²SCAN": 8.8, "HSE06": 8.0, "DD-PBE0": 8.0, "HISS": 6.7, "HSE06, relaxed": 8.0}, "range_in_decades": 2.2, "H's_rate_over_D's": 2.9}, "400 °C": {"prefactor_THz": 870.0, "log10_of_the_rate_per_second": {"r²SCAN": 9.9, "HSE06": 9.3, "DD-PBE0": 9.3, "HISS": 8.3, "HSE06, relaxed": 9.3}, "range_in_decades": 1.6, "H's_rate_over_D's": 2.1}}, "notes": ["Its rates, and H's over D's (in r²SCAN), count the other saddle given too, while the barrier and the prefactor beside them are those of r²SCAN's highest alone. A height over it is from single points at both saddles, as the search left them, with spin tested only at a narrow gap. Relaxed HSE06 takes HSE06's."]}, {"hop": "the proton moves to another O", "saddles_on_the_way": 1, "H_moves_Å": [1.46], "film's_change": {"furthest_move": "In by 0.39 Å", "bonds_broken": "1 In–O"}, "saddle": {"its_unstable_mode_moves_most": "H", "hydrogen": [{"nearest_O_Å": 1.192, "next_O_Å": 1.28, "between_those_O_Å": 2.43, "nearest_O's_metals": "Zn at 2.05 Å (5 O), In at 2.10 Å (6 O), In at 2.27 Å (6 O), In at 2.53 Å (5 O)", "Bader_charge_e": 0.6}], "atoms_within_3.5_Å_of_the_moving_H_xyz": "H 0.00 0.00 0.00; O 0.14 -1.05 0.55; O -0.40 0.80 -0.92; In -1.49 -1.10 -1.02; Zn 1.62 1.53 -0.87; O 1.30 1.85 1.07; O 2.21 -0.43 -1.29; O -2.48 -0.66 0.85; In 1.56 0.20 2.22; Zn -1.09 -1.57 2.10; In 1.80 -2.22 0.01; O -0.10 -2.23 -2.33; In -2.12 2.00 -1.44; Zn 1.32 -0.95 -2.85; O -1.53 1.74 2.34; O 2.94 -0.97 1.27; In -0.27 3.15 1.26; O 0.08 -0.69 3.37", "imaginary_wavenumber_cm⁻¹": 1058}, "end": {"hydrogen_is": "a hydroxyl", "hydrogen": [{"nearest_O_Å": 0.983, "next_O_Å": 2.04, "between_those_O_Å": 2.76, "nearest_O's_metals": "Zn at 2.06 Å (5 O), In at 2.11 Å (6 O), In at 2.24 Å (6 O)", "Bader_charge_e": 0.6}]}, "end_over_the_start_eV": {"r²SCAN": 0.48, "HSE06": 0.49, "DD-PBE0": 0.49, "HISS": 0.54, "HSE06, relaxed": 0.48}, "barrier_eV": {"r²SCAN": 0.67, "HSE06": 0.71, "DD-PBE0": 0.72, "HISS": 0.83, "HSE06, relaxed": 0.71}, "barrier's_range_across_methods": {"eV": 0.16, "percent_of_their_mean": 22}, "zero-point_change_eV": -0.15, "rates": {"100 °C": {"prefactor_THz": 2500.0, "log10_of_the_rate_per_second": {"r²SCAN": 6.3, "HSE06": 5.8, "DD-PBE0": 5.7, "HISS": 4.2, "HSE06, relaxed": 5.8}, "range_in_decades": 2.1, "H's_rate_over_D's": 3.5}, "250 °C": {"prefactor_THz": 750.0, "log10_of_the_rate_per_second": {"r²SCAN": 8.4, "HSE06": 8.0, "DD-PBE0": 8.0, "HISS": 6.9, "HSE06, relaxed": 8.0}, "range_in_decades": 1.5, "H's_rate_over_D's": 2.6}, "400 °C": {"prefactor_THz": 410.0, "log10_of_the_rate_per_second": {"r²SCAN": 9.6, "HSE06": 9.3, "DD-PBE0": 9.2, "HISS": 8.4, "HSE06, relaxed": 9.3}, "range_in_decades": 1.2, "H's_rate_over_D's": 2.2}}}, {"hop": "the proton moves to another O", "saddles_on_the_way": 4, "at_the_highest": "H turns on its O", "H_moves_Å": [2.81], "film's_change": {"furthest_move": "O by 0.70 Å", "move_over_0.5_Å": "1 O and 1 Zn", "bonds_broken": "1 In–O", "bonds_made": "1 In–O"}, "saddle": {"its_unstable_mode_moves_most": "H", "hydrogen": [{"nearest_O_Å": 0.972, "next_O_Å": 2.16, "between_those_O_Å": 2.74, "nearest_O's_metals": "In at 2.10 Å (5 O), In at 2.14 Å (5 O)", "Bader_charge_e": 0.56}], "atoms_within_3.5_Å_of_the_moving_H_xyz": "H 0.00 0.00 0.00; O 0.30 -0.38 -0.84; O 0.61 2.04 0.41; O -0.98 0.18 2.00; In -1.42 0.53 -1.72; In 1.42 0.63 1.70; In 0.62 -2.36 -0.24; O -2.41 -0.71 -0.27; O 1.40 -1.44 1.62; O -2.16 2.08 -0.39; O 3.06 0.88 0.04; In -2.97 0.88 1.15; In 1.95 2.44 -1.10; In -1.31 -1.79 2.50; O 0.84 1.62 -2.81; O -0.84 -3.16 0.99", "imaginary_wavenumber_cm⁻¹": 271}, "end": {"hydrogen_is": "a hydroxyl", "hydrogen": [{"nearest_O_Å": 0.975, "next_O_Å": 2.05, "between_those_O_Å": 2.8, "nearest_O's_metals": "In at 2.13 Å (5 O), Zn at 2.16 Å (5 O), In at 2.17 Å (5 O)", "Bader_charge_e": 0.61}]}, "end_over_the_start_eV": {"r²SCAN": 0.09, "HSE06": 0.17, "DD-PBE0": 0.16, "HISS": 0.22, "HSE06, relaxed": 0.17}, "barrier_eV": {"r²SCAN": 0.91, "HSE06": 0.97, "DD-PBE0": 0.97, "HISS": 1.08, "HSE06, relaxed": 0.96}, "barrier's_range_across_methods": {"eV": 0.17, "percent_of_their_mean": 17}, "zero-point_change_eV": -0.04, "rates": {"100 °C": {"prefactor_THz": 61.0, "log10_of_the_rate_per_second": {"r²SCAN": 1.5, "HSE06": 0.7, "DD-PBE0": 0.7, "HISS": -0.8, "HSE06, relaxed": 0.8}, "range_in_decades": 2.3, "H's_rate_over_D's": 1.2}, "250 °C": {"prefactor_THz": 58.0, "log10_of_the_rate_per_second": {"r²SCAN": 5.0, "HSE06": 4.4, "DD-PBE0": 4.4, "HISS": 3.4, "HSE06, relaxed": 4.5}, "range_in_decades": 1.6, "H's_rate_over_D's": 1.1}, "400 °C": {"prefactor_THz": 58.0, "log10_of_the_rate_per_second": {"r²SCAN": 7.0, "HSE06": 6.5, "DD-PBE0": 6.5, "HISS": 5.7, "HSE06, relaxed": 6.5}, "range_in_decades": 1.3, "H's_rate_over_D's": 1.1}}}]}, {"charge": "−1", "start": {"hydrogen_is": "H on metal", "hydrogen": [{"nearest_O_Å": 2.523, "its_metals": "In at 1.84 Å (4 O), In at 1.90 Å (5 O)", "Bader_charge_e": -0.45}]}, "search": "22 relaxations at neighbouring places, 11 NEBs and 19 saddles", "ionising": "It can give electrons to the conduction band, as it becomes a hydroxyl. In r²SCAN the lowest such way found has its top 0.73 eV over the start. That is only an upper bound, and has no rate, since the band lies well over its true edge at this k-point. That way is lower than any hop that was found at this charge, so in r²SCAN it would probably ionise first.", "hops": [{"hop": "H moves among the metals", "saddles_on_the_way": 1, "H_moves_Å": [2.53], "film's_change": {"furthest_move": "O by 1.42 Å", "move_over_0.5_Å": "1 O", "bonds_broken": "1 In–O and 1 Ga–O", "bonds_made": "1 In–O"}, "saddle": {"its_unstable_mode_moves_most": "H", "hydrogen": [{"nearest_O_Å": 2.417, "its_metals": "In at 1.87 Å (5 O), In at 2.17 Å (5 O)", "Bader_charge_e": -0.44}], "atoms_within_3.5_Å_of_the_moving_H_xyz": "H 0.00 0.00 0.00; In 0.49 -1.33 -1.22; In -0.12 1.67 -1.38; O -1.14 1.78 1.18; O 1.69 0.48 -1.79; O -1.03 -2.35 -0.02; O -1.28 -0.01 -2.23; In -2.35 0.10 1.16; O 0.97 0.58 2.40; O 1.38 2.49 -0.03; Ga 0.64 2.30 1.72; O -1.61 -1.16 2.53; In 2.32 -1.00 2.30; Ga -0.62 -2.89 1.75", "imaginary_wavenumber_cm⁻¹": 143}, "end": {"hydrogen_is": "H on metal", "hydrogen": [{"nearest_O_Å": 2.462, "its_metals": "In at 1.87 Å (5 O), In at 1.88 Å (5 O)", "Bader_charge_e": -0.45}]}, "end_over_the_start_eV": {"r²SCAN": 0.18, "HSE06": 0.19, "DD-PBE0": 0.19, "HISS": 0.21, "HSE06, relaxed": 0.18}, "barrier_eV": {"r²SCAN": 0.74, "HSE06": 0.73, "DD-PBE0": 0.73, "HISS": 0.79, "HSE06, relaxed": 0.73}, "barrier's_range_across_methods": {"eV": 0.06, "percent_of_their_mean": 8}, "zero-point_change_eV": -0.03, "rates": {"100 °C": {"prefactor_THz": 14.0, "log10_of_the_rate_per_second": {"r²SCAN": 3.1, "HSE06": 3.3, "DD-PBE0": 3.3, "HISS": 2.5, "HSE06, relaxed": 3.3}, "range_in_decades": 0.8, "H's_rate_over_D's": 1.2}, "250 °C": {"prefactor_THz": 12.0, "log10_of_the_rate_per_second": {"r²SCAN": 5.9, "HSE06": 6.1, "DD-PBE0": 6.0, "HISS": 5.5, "HSE06, relaxed": 6.1}, "range_in_decades": 0.6, "H's_rate_over_D's": 1.1}, "400 °C": {"prefactor_THz": 11.0, "log10_of_the_rate_per_second": {"r²SCAN": 7.5, "HSE06": 7.6, "DD-PBE0": 7.6, "HISS": 7.1, "HSE06, relaxed": 7.6}, "range_in_decades": 0.5, "H's_rate_over_D's": 1.1}}}, {"hop": "H moves among the metals", "saddles_on_the_way": 1, "H_moves_Å": [2.39], "film's_change": {"furthest_move": "O by 1.45 Å", "move_over_0.5_Å": "5 O and 2 In", "bonds_broken": "5 In–O and 1 Ga–O", "bonds_made": "3 In–O"}, "saddle": {"its_unstable_mode_moves_most": "O", "hydrogen": [{"nearest_O_Å": 2.355, "its_metals": "In at 1.74 Å (4 O), In at 1.91 Å (6 O)", "Bader_charge_e": -0.39}], "moving_O's_metals": "In at 2.04 Å (5 O), In at 2.14 Å (6 O), In at 2.51 Å (6 O)", "atoms_within_3.5_Å_of_the_moving_O_xyz": "O 0.00 0.00 0.00; In -0.95 -1.76 -0.37; In -1.48 1.51 -0.30; H 1.37 0.81 1.89; In 1.88 1.64 0.24; O 0.03 2.52 0.90; In 0.98 -0.79 2.45; O 1.58 1.49 -1.83; O -2.61 -0.23 -1.16; In 1.48 -0.48 -2.43; O -0.38 -1.61 -2.41; O 0.71 -2.98 -0.11; O -2.39 1.48 1.72; O 3.27 0.15 0.56; O -1.60 2.02 -2.35; O -2.40 -2.34 1.00", "imaginary_wavenumber_cm⁻¹": 109}, "end": {"hydrogen_is": "H on metal", "hydrogen": [{"nearest_O_Å": 2.281, "its_metals": "In at 1.79 Å (5 O), In at 1.90 Å (5 O)", "Bader_charge_e": -0.41}]}, "end_over_the_start_eV": {"r²SCAN": 0.98, "HSE06": 0.89, "DD-PBE0": 0.9, "HISS": 0.87, "HSE06, relaxed": 0.88}, "barrier_eV": {"r²SCAN": 1.14, "HSE06": 1.07, "DD-PBE0": 1.07, "HISS": 1.08, "HSE06, relaxed": 1.05}, "barrier's_range_across_methods": {"eV": 0.08, "percent_of_their_mean": 8}, "zero-point_change_eV": 0.04, "rates": {"100 °C": {"prefactor_THz": 5.6, "log10_of_the_rate_per_second": {"HSE06": -1.7, "DD-PBE0": -1.7, "HISS": -1.9, "HSE06, relaxed": -1.5}, "range_in_decades": 0.4, "H's_rate_over_D's": 0.8}, "250 °C": {"prefactor_THz": 8.0, "log10_of_the_rate_per_second": {"HSE06": 2.6, "DD-PBE0": 2.6, "HISS": 2.5, "HSE06, relaxed": 2.7}, "range_in_decades": 0.3, "H's_rate_over_D's": 0.9}, "400 °C": {"prefactor_THz": 9.4, "log10_of_the_rate_per_second": {"HSE06": 5.0, "DD-PBE0": 4.9, "HISS": 4.9, "HSE06, relaxed": 5.1}, "range_in_decades": 0.2, "H's_rate_over_D's": 0.9}}, "notes": ["At the saddle, in r²SCAN, the highest filled level lies over the conduction edge or within 0.3 eV of it, so in a larger cell the band may take its electrons.", "At the end, in r²SCAN, the highest filled level lies over the conduction edge or within 0.3 eV of it, so in a larger cell the band may take its electrons."]}]}], "note_on_the_runs": "A run of rough relaxations has up to four, with the time of all and the steps of the longest.", "run_times": ["rough r²SCAN relaxations of a search, in our DFT code, 27 runs (178 atoms): 102 to 535 s each on 8 vCPUs (AMD EPYC, Intel Xeon).", "rough r²SCAN bands, with their saddles and descents, in our DFT code, 109 runs (178 atoms): 194 to 2,787 s each on 8 vCPUs (AMD EPYC, Intel Xeon).", "r²SCAN saddle search and single point, in our DFT code, 6 runs (178 atoms): 243 to 717 s each on 8 vCPUs (AMD EPYC, Intel Xeon).", "single points in HSE06, DD-PBE0, HISS, with the search for lower states, in our DFT code, 10 runs (178 atoms): 739 to 3,513 s each on 16 vCPUs (AMD EPYC, Intel Xeon).", "HSE06 saddle search and single point, in our DFT code, 5 runs (178 atoms): 731 to 6,002 s each on 16 vCPUs (AMD EPYC, Intel Xeon).", "r²SCAN relaxation and single point, in our DFT code, 5 runs (178 atoms): 199 to 376 s each on 8 vCPUs (AMD EPYC, Intel Xeon).", "HSE06 relaxation and single point, in our DFT code, 5 runs (178 atoms): 473 to 4,225 s each on 16 vCPUs (AMD EPYC, Intel Xeon).", "the whole cell's rough r²SCAN force constants, by finite differences, in our DFT code, 7 runs (178 atoms): 14,354 to 16,354 s each on 4 vCPUs (AMD EPYC).", "the whole cell's rough r²SCAN force constants, by finite differences, in our DFT code, 2 runs (178 atoms): 231 to 256 s each on one H100.", "single points in r²SCAN, HSE06, DD-PBE0, HISS, with the search for lower states, in our DFT code, 4 runs (178 atoms): 43 to 80 s each on one H100."]}